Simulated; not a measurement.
{"material": "amorphous SiO₂/largely crystalline HfO₂ with an oxide layer of 75% Gd and 25% Sr", "family": "dipole layers between amorphous silica and largely crystalline hafnia", "design": {"dopant": "Sr", "codopant": "Gd", "share": 75}, "added_cations_1e14_per_cm2": {"Gd": 5.44, "Sr": 1.81}, "method": "Learned potentials made this structure. NEP89 quenched the two films, and PET-MAD relaxed them, and then, with every mass set to 25 u, melted the middle of the stack at 5000 K, held it at 3200 K for 4.5 ps, cooled it to 1400 K in 9 ps and then to 100 K, and relaxed it. r²SCAN in VASP at 420 eV (PAW, Γ point, dipole correction) then relaxed it for up to 12 steps, towards 0.12 eV/Å. Atoms tagged 0 stayed where the potentials put them, and those tagged 2 moved as one body. A threshold shift is the vacuum step of a blank, which is the same stack with a layer of HfO₂, less this stack's. The learned potential is poor for open 4f shells, so it melted Y in place of Gd, and only the DFT relaxation tells the two apart. There Gd is trivalent, with its 4f electrons held in the core, so their levels are left out of the gap. Our DFT code has no PAW file of Eu, Gd or Yb with 4f in the core, so VASP calculated these cells. The undoped ones are our DFT code's.", "check_against_measurements": "This method missed its check: for six elements, differences between mean shifts were 0.32 V off, where 0.25 was allowed and predicting no change gives 0.44. That supports a large change's direction, and not its size. The other quantities are unchecked. Measured with Gd alone, in other stacks: about −0.35 V from a cap of unknown dose, though +0.11 V without the gate's silicon overlayer (Caraveo-Frescas et al., Applied Physics Letters, 2012). Measured with Sr alone, in other stacks: the most negative of five caps of unknown dose (Kirsch et al., Applied Physics Letters, 2008), whose shifts were 0.25 to 0.6 V in size (Sivasubramani et al., VLSI Symposium 2007).", "limits": "There is no silicon channel, gate metal or fixed charge, and the layer was put at the interface by hand. The potentials have no explicit long-range electrostatics. PET-MAD's energies favour large dipoles more than r²SCAN's do, so it probably exaggerates differences between layers. The slab's free faces can set its gap. The melt's height is fixed by an assumed volume for each oxide, which the added thickness mostly repeats.", "note": "This is one small glass. Its step scatters from glass to glass by 0.6 to 1.2 V, depending on the layer, so only the mean of many is a prediction. A state's shares are of its weight inside VASP's PAW spheres, and another division would give other shares.", "zero_of_the_shifts": "The blank only adds HfO₂ to HfO₂, which should shift nothing, yet its vacuum step lies 0.26 ± 0.05 V from that of the stack with no layer, for an unknown cause. So the zero of these shifts is unsure by about that much, and those from the blank were mostly more negative than the measured ones.", "threshold_shift_of_all_cells_V": {"mean": -0.618, "standard_error": 0.074, "cells": 128, "mean_from_the_stack_with_no_layer": -0.353}, "r2SCAN": {"vacuum_step_hafnia_less_silica_eV": -1.216, "slab_gap_eV": 4.5, "highest_filled_state_shares": {"O": 0.91, "Si": 0.0, "Hf": 0.05, "Gd": 0.03, "Sr": 0.0}, "lowest_empty_state_shares": {"O": 0.16, "Si": 0.0, "Hf": 0.73, "Gd": 0.1, "Sr": 0.0}, "threshold_shift_V": -0.645, "largest_force_left_eV_per_angstrom": 0.137, "dopants": {"Gd": {"effective_coordination_number": 4.8, "oxygen_bond_angstrom": 2.266, "share_of_its_oxygens_on_Si": 0.64, "share_of_its_oxygens_on_Hf": 0.32}, "Sr": {"effective_coordination_number": 4.9, "oxygen_bond_angstrom": 2.482, "share_of_its_oxygens_on_Si": 0.4, "share_of_its_oxygens_on_Hf": 0.6}}, "Si_O_Si_bridges": 41, "oxygens_on_one_Si": 14, "O_O_bonds": 0}, "structure_from_the_learned_potentials": {"cell_angstrom": [10.5, 10.5, 29.0], "elements": "O O O O Si O Si O O O O O Si O O Si Si Si O Si Si O O O Si O Si O O Si O O O Si O O O O O Si Si O O Si O O O O O Si Si O O O O O O Si Si O Si O O O Si Si O O Si O O Si O Hf Hf O O O O O O O O O O O O Hf O O Hf Hf O O O Hf Hf O O Hf O Hf Hf O Hf Hf Hf Hf O O Hf O Hf O O O O O O O O O O Hf O O O O Hf Hf Hf Hf O O O O Hf O Hf O O Hf O O O Gd Sr O O Gd Gd Gd O O O O Gd O Gd O O Sr O", "tags": "0100111100100001010001101111000100100000111011001000101111110001101011012121122222111221122212221112111211211122221211112111212221121222222121111111111111111111111", "positions_angstrom": [[7.958, 3.794, 7.511], [6.294, 8.701, 9.821], [5.118, 6.359, 5.211], [9.864, 5.05, 5.96], [3.016, 9.467, 9.505], [1.009, 2.748, 9.734], [3.544, 4.536, 10.554], [6.259, 1.482, 11.546], [9.252, 0.925, 7.662], [0.346, 1.408, 5.529], [4.446, 3.405, 11.327], [6.62, 9.999, 7.525], [1.799, 3.466, 8.473], [5.679, 4.941, 7.299], [5.818, 0.955, 5.352], [1.434, 8.75, 15.183], [1.825, 1.175, 6.207], [7.081, 8.111, 11.061], [1.164, 7.209, 6.418], [4.845, 2.131, 5.902], [5.746, 4.946, 5.667], [6.404, 3.468, 9.59], [8.532, 1.027, 12.867], [1.703, 10.051, 6.212], [4.547, 3.065, 15.151], [5.86, 7.488, 11.924], [6.701, 4.297, 13.675], [6.941, 3.971, 12.095], [5.318, 7.782, 7.54], [0.31, 5.913, 6.992], [3.46, 8.271, 5.866], [2.182, 4.827, 11.378], [8.858, 8.914, 8.691], [5.643, 9.071, 8.474], [3.411, 8.369, 10.683], [2.117, 8.838, 8.291], [7.311, 4.863, 5.202], [4.976, 3.59, 5.15], [1.847, 2.175, 7.495], [2.095, 8.552, 6.692], [9.483, 7.515, 9.363], [1.062, 1.57, 12.004], [8.049, 0.639, 10.046], [9.296, 1.217, 6.032], [10.383, 2.393, 18.291], [3.228, 3.939, 9.074], [4.357, 10.012, 8.792], [9.771, 6.56, 8.017], [0.26, 7.56, 10.322], [6.4, 3.652, 7.983], [5.002, 7.804, 5.94], [8.697, 2.614, 5.456], [1.322, 10.386, 15.457], [8.28, 0.032, 5.483], [10.481, 0.239, 9.873], [7.548, 9.414, 11.927], [4.355, 5.938, 10.462], [9.12, 0.017, 8.999], [7.608, 0.543, 11.62], [0.493, 7.856, 16.213], [6.719, 10.214, 5.887], [3.318, 1.574, 5.629], [5.481, 2.404, 7.412], [3.969, 1.62, 15.557], [1.122, 1.252, 10.399], [8.514, 4.124, 6.014], [2.435, 0.322, 10.174], [6.064, 8.851, 5.263], [6.03, 3.049, 11.114], [8.236, 7.141, 10.456], [1.253, 4.799, 7.724], [4.314, 7.193, 11.508], [6.25, 2.441, 22.026], [8.606, 9.401, 19.7], [7.715, 2.438, 23.419], [1.146, 4.235, 16.554], [10.072, 4.25, 20.157], [0.997, 5.941, 22.029], [0.998, 9.446, 22.026], [1.0, 2.444, 22.036], [8.973, 9.454, 21.828], [3.762, 7.695, 23.785], [7.65, 2.747, 17.626], [8.067, 4.238, 14.548], [2.931, 8.162, 15.293], [6.568, 4.186, 23.848], [3.725, 9.455, 21.829], [0.948, 0.564, 18.823], [5.113, 2.346, 18.288], [3.76, 4.193, 23.796], [5.138, 7.689, 22.319], [7.72, 5.938, 23.418], [5.625, 7.62, 16.226], [1.323, 7.694, 23.838], [8.976, 2.442, 21.836], [5.132, 0.691, 22.318], [6.085, 4.189, 18.24], [2.042, 9.19, 18.63], [7.311, 9.281, 18.121], [10.382, 0.694, 22.321], [4.952, 0.67, 20.201], [6.069, 7.636, 18.153], [3.718, 9.602, 19.711], [6.573, 7.689, 23.844], [3.591, 5.776, 19.74], [6.354, 0.691, 18.046], [7.72, 9.443, 23.415], [3.627, 2.31, 19.67], [10.092, 0.73, 20.27], [2.395, 1.799, 18.02], [2.47, 5.941, 23.415], [6.247, 9.44, 22.029], [2.468, 2.442, 23.423], [9.007, 4.193, 23.792], [2.434, 4.011, 19.654], [1.316, 0.691, 23.847], [0.484, 5.503, 13.45], [1.93, 6.328, 18.76], [2.389, 0.679, 20.223], [7.493, 7.629, 19.952], [9.007, 0.69, 23.793], [10.08, 7.713, 20.096], [4.908, 4.165, 20.116], [8.585, 5.944, 19.678], [6.564, 0.691, 23.844], [4.813, 9.731, 18.002], [3.758, 0.694, 23.792], [1.319, 4.195, 23.85], [10.385, 7.694, 22.316], [8.803, 2.523, 19.603], [0.594, 7.792, 18.26], [10.384, 4.191, 22.324], [7.679, 0.814, 19.604], [8.974, 5.944, 21.832], [9.012, 7.695, 23.785], [3.727, 5.939, 21.832], [2.469, 9.446, 23.413], [3.725, 2.446, 21.837], [5.132, 4.188, 22.323], [9.953, 5.953, 18.1], [6.249, 5.937, 22.033], [0.841, 4.394, 18.473], [4.596, 7.722, 20.012], [7.546, 4.15, 19.794], [5.783, 5.553, 13.925], [8.081, 2.219, 15.419], [9.798, 5.693, 15.525], [7.276, 5.952, 17.994], [5.928, 2.888, 14.241], [1.826, 2.191, 15.99], [4.286, 6.248, 15.219], [1.283, 6.993, 12.15], [10.478, 2.203, 14.674], [3.183, 3.731, 14.446], [6.784, 0.652, 16.116], [5.009, 4.149, 16.29], [1.419, 3.689, 13.05], [0.774, 8.672, 13.652], [0.03, 0.375, 13.493], [10.032, 9.604, 18.254], [3.447, 6.949, 12.835], [4.766, 9.805, 15.455], [4.745, 5.877, 18.164]]}, "structure_after_r2SCAN": {"cell_angstrom": [10.5, 10.5, 29.0], "elements": "O O O O Si O Si O O O O O Si O O Si Si Si O Si Si O O O Si O Si O O Si O O O Si O O O O O Si Si O O Si O O O O O Si Si O O O O O O Si Si O Si O O O Si Si O O Si O O Si O Hf Hf O O O O O O O O O O O O Hf O O Hf Hf O O O Hf Hf O O Hf O Hf Hf O Hf Hf Hf Hf O O Hf O Hf O O O O O O O O O O Hf O O O O Hf Hf Hf Hf O O O O Hf O Hf O O Hf O O O Gd Sr O O Gd Gd Gd O O O O Gd O Gd O O Sr O", "tags": "0100111100100001010001101111000100100000111011001000101111110001101011012121122222111221122212221112111211211122221211112111212221121222222121111111111111111111111", "positions_angstrom": [[7.958, 3.794, 7.511], [6.312, 8.73, 9.82], [5.118, 6.359, 5.211], [9.864, 5.05, 5.96], [3.026, 9.448, 9.503], [1.037, 2.719, 9.748], [3.509, 4.515, 10.555], [6.101, 1.357, 11.37], [9.252, 0.925, 7.662], [0.346, 1.408, 5.529], [4.358, 3.324, 11.28], [6.62, 9.999, 7.525], [1.799, 3.466, 8.473], [5.679, 4.941, 7.299], [5.818, 0.955, 5.352], [1.123, 8.632, 15.104], [1.825, 1.175, 6.207], [7.084, 8.07, 11.033], [1.164, 7.209, 6.418], [4.845, 2.131, 5.902], [5.746, 4.946, 5.667], [6.372, 3.452, 9.57], [8.231, 1.048, 12.897], [1.703, 10.051, 6.212], [4.273, 2.892, 14.903], [5.859, 7.481, 11.908], [6.443, 4.177, 13.571], [6.856, 3.849, 12.027], [5.318, 7.782, 7.54], [0.31, 5.913, 6.992], [3.46, 8.271, 5.866], [2.135, 4.821, 11.343], [8.858, 8.914, 8.691], [5.643, 9.071, 8.474], [3.444, 8.338, 10.644], [2.117, 8.838, 8.291], [7.311, 4.863, 5.202], [4.976, 3.59, 5.15], [1.847, 2.175, 7.495], [2.095, 8.552, 6.692], [9.467, 7.513, 9.339], [0.921, 1.436, 11.955], [8.102, 0.655, 10.062], [9.296, 1.217, 6.032], [9.979, 2.26, 18.008], [3.222, 3.961, 9.051], [4.357, 10.012, 8.792], [9.771, 6.56, 8.017], [0.247, 7.605, 10.275], [6.4, 3.652, 7.983], [5.002, 7.804, 5.94], [8.697, 2.614, 5.456], [0.97, 10.259, 15.384], [8.28, 0.032, 5.483], [10.526, 0.176, 9.773], [7.612, 9.37, 11.878], [4.364, 5.891, 10.504], [9.124, 0.006, 8.981], [7.485, 0.507, 11.566], [0.089, 7.739, 16.026], [6.719, 10.214, 5.887], [3.318, 1.574, 5.629], [5.481, 2.404, 7.412], [3.685, 1.447, 15.285], [1.117, 1.193, 10.362], [8.514, 4.124, 6.014], [2.456, 0.302, 10.186], [6.064, 8.851, 5.263], [5.927, 2.956, 11.043], [8.216, 7.089, 10.404], [1.253, 4.799, 7.724], [4.306, 7.17, 11.514], [5.771, 2.301, 21.731], [8.166, 9.283, 19.432], [7.236, 2.299, 23.124], [0.781, 4.144, 16.319], [9.638, 4.108, 19.876], [0.518, 5.802, 21.734], [0.518, 9.306, 21.731], [0.521, 2.304, 21.741], [8.494, 9.314, 21.534], [3.282, 7.555, 23.49], [7.235, 2.588, 17.462], [7.752, 4.115, 14.52], [2.586, 7.994, 15.27], [6.088, 4.047, 23.553], [3.245, 9.316, 21.535], [0.521, 0.41, 18.556], [4.689, 2.205, 18.065], [3.28, 4.053, 23.501], [4.658, 7.55, 22.025], [7.241, 5.798, 23.123], [5.37, 7.526, 16.017], [0.843, 7.554, 23.543], [8.496, 2.302, 21.542], [4.652, 0.552, 22.023], [5.684, 4.027, 18.016], [1.589, 9.032, 18.4], [6.864, 9.161, 17.898], [9.902, 0.554, 22.026], [4.496, 0.518, 19.926], [5.663, 7.51, 17.961], [3.272, 9.457, 19.425], [6.094, 7.549, 23.549], [3.168, 5.642, 19.433], [5.909, 0.55, 17.818], [7.241, 9.303, 23.12], [3.187, 2.164, 19.407], [9.648, 0.591, 19.977], [2.01, 1.621, 17.801], [1.99, 5.802, 23.12], [5.768, 9.301, 21.735], [1.989, 2.303, 23.128], [8.528, 4.053, 23.497], [2.028, 3.874, 19.332], [0.836, 0.551, 23.552], [0.205, 5.447, 13.247], [1.469, 6.195, 18.557], [1.941, 0.527, 19.956], [7.063, 7.493, 19.681], [8.528, 0.551, 23.498], [9.626, 7.573, 19.845], [4.475, 4.061, 19.834], [8.143, 5.792, 19.419], [6.085, 0.552, 23.549], [4.382, 9.578, 17.748], [3.278, 0.554, 23.497], [0.84, 4.055, 23.555], [9.906, 7.554, 22.021], [8.37, 2.376, 19.319], [0.149, 7.651, 18.054], [9.904, 4.051, 22.029], [7.24, 0.676, 19.359], [8.495, 5.804, 21.537], [8.532, 7.555, 23.49], [3.248, 5.799, 21.537], [1.989, 9.306, 23.118], [3.245, 2.306, 21.543], [4.653, 4.048, 22.028], [9.511, 5.821, 17.841], [5.769, 5.797, 21.738], [0.409, 4.286, 18.222], [4.164, 7.573, 19.734], [7.124, 4.0, 19.571], [5.493, 5.416, 13.747], [7.829, 2.037, 15.242], [9.467, 5.637, 15.285], [6.815, 5.793, 17.799], [5.654, 2.74, 14.005], [1.552, 2.077, 15.774], [4.016, 6.088, 15.173], [1.226, 6.948, 12.094], [10.209, 2.085, 14.481], [2.907, 3.61, 14.261], [6.416, 0.511, 15.915], [4.758, 3.93, 16.072], [1.132, 3.598, 12.885], [0.571, 8.576, 13.532], [-0.248, 0.222, 13.359], [9.591, 9.457, 17.999], [3.404, 7.003, 12.828], [4.47, 9.624, 15.164], [4.268, 5.753, 17.808]]}, "run_times": ["melt and quench of 2 cells with the learned potential PET-MAD, 64 runs (163 atoms): 2,127 to 6,183 s each on 4 vCPUs (AMD EPYC, Intel Xeon).", "r²SCAN relaxation in VASP, 128 runs (163 atoms): 764 to 6,133 s each on 16 vCPUs (AMD EPYC, Intel Xeon).", "HSE06 single point in VASP, 4 runs (163 atoms): 1,410 to 1,821 s each on 16 vCPUs (AMD EPYC, Intel Xeon)."]}